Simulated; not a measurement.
{"formula": "NiPtZn2", "space_group": "Pmmn", "property": "plasma frequency and Fermi velocity", "method": {"name": "r²SCAN", "program": "The DFT code and BoltzTraP2 26.3.1", "known_error": "In our tests on 28 metals, its plasma frequencies missed the measured ones by 13% in the median and were mostly too high, most of all in the magnets Fe and FeSn, at 1.7 and 2.6 times the measured."}, "notes": ["BoltzTraP2 interpolated the bands from 5772 irreducible k-points. The sums over the Fermi surface are at 300 K, without spin–orbit coupling. The plasma frequency is Drude's, unscreened. All electrons are taken to have one mean free path λ, which isn't calculated. Correlations that make electrons heavier are left out."], "caution": "The crystal's structure or ground state is in some doubt; see the notes after the results.", "structure": {"origin_choice": 2, "cell": {"a": 4.293, "b": 5.58, "c": 4.341}, "sites": [["Ni", "2a", 0.25, 0.25, 0.2159], ["Pt", "2b", 0.25, 0.75, 0.2137], ["Zn", "4e", 0.25, -0.0001, 0.716]], "relaxed_in": "r²SCAN", "starting_structure": "a calculated one from the Alexandria database"}, "values": {"plasma_frequency_eV": 6.41, "rms_fermi_velocity_1e5_m_per_s": 7.63, "resistivity_times_mean_free_path_1e-16_ohm_m2": 9.57, "lowest_plasma_frequency_eV": 5.48, "highest_plasma_frequency_eV": 6.97, "resistivity_times_mean_free_path_along_best_axis_1e-16_ohm_m2": 7.67, "resistivity_times_mean_free_path_along_worst_axis_1e-16_ohm_m2": 14.9}, "ground_state": {"method": "r²SCAN", "program": "dft", "energy_above_hull_meV_per_atom": 27, "magnetic_order": "none"}, "notes_on_the_results": {"notes": ["The plasma frequency is 6.97 eV along a, 6.68 along c and 5.48 along b, with a root mean square of 6.41. On their own k-mesh, these sums have 0.35 states per eV and atom at the Fermi level.", "The resistivity times λ is 7.67 × 10⁻¹⁶ Ω m² along a, 8.61 along c and 14.9 along b, with a harmonic mean of 9.57.", "The remaining notes are on the crystal's structure and ground state.", "The crystal lies 27 meV per atom above another structure of this formula, one from OQMD in space group I4/mmm."]}, "run_times": {"this_property": ["r²SCAN single point with band energies (8 atoms, 420 k-points, bands at 128 k-points): 25 s on 4 vCPUs (Intel Xeon).", "r²SCAN single point with band energies, 12 runs (8 atoms, 420 k-points): from 11 s (bands at 320 k-points) to 40 s (bands at 1,443 k-points) on 16 vCPUs, summing to 3.9 min.", "BoltzTraP2, band interpolation and Boltzmann transport, 4 runs (8 atoms, 6 bands): from 11 s (128 irreducible k-points) to 33 s (2,178 irreducible k-points) on 4 vCPUs (Intel Xeon), summing to 70 s.", "BoltzTraP2, band interpolation and Boltzmann transport (8 atoms, 6 bands, 5,772 irreducible k-points): 2.0 min on 32 vCPUs (AMD EPYC).", "Together these used 2.2 vCPU-hours."]}}